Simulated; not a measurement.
{"formula": "Pb(SH)Br", "space_group": "C2/m", "property": "electric field gradients and quadrupole couplings", "method": {"name": "r²SCAN+rVV10", "program": "dft", "known_error": "In our tests on 74 crystals, 83 quadrupole couplings of various elements lay typically 10% from the measured ones, and within 25% four times in five, though small ones can be far off."}, "notes": ["The gradients are for atoms at rest. Vzz is the tensor's principal value of largest size. A coupling is the size of eQVzz/h, for the isotope's tabulated quadrupole moment Q (Stone, IAEA, INDC(NDS)-0833, 2021).", "Spin–orbit coupling is left out, which can move the gradients at and beside Pb. In our tests it moved some heavy elements' by next to nothing, and Bi's in Bi₂Se₃ by over half.", "We haven't compared a gradient at Pb with measurement, so the known error doesn't cover it.", "Our tests had no ²H.", "The remaining notes are on the crystal's structure and ground state.", "Without spin–orbit coupling, the gap in r²SCAN+rVV10 of a halide of Tl or Pb is typically about 10% too narrow.", "With spin–orbit coupling a gap in r²SCAN+rVV10 is usually too narrow, so it needn't be nearer the real one than the gap without."], "values": {"sites": {"Pb": {"Vzz_1e21_V_per_m2": 25.5, "asymmetry": 0.07}, "H": {"Vzz_1e21_V_per_m2": 2.12, "asymmetry": 0.02, "isotope": "2H", "quadrupole_coupling_size_MHz": 0.147, "highest_NQR_line_MHz": 0.111}, "S": {"Vzz_1e21_V_per_m2": 11.7, "asymmetry": 0.1, "isotope": "33S", "quadrupole_coupling_size_MHz": 19.6, "highest_NQR_line_MHz": 9.81}, "Br": {"Vzz_1e21_V_per_m2": 11.0, "asymmetry": 0.01, "Vzz_axis": "towards a neighbouring Pb", "isotope": "79Br", "quadrupole_coupling_size_MHz": 82.1, "highest_NQR_line_MHz": 41.0}}}, "structure": {"cell": {"a": 11.459, "b": 4.27, "c": 8.615, "beta": 117.42}, "sites": [["Pb", "4i", 0.1787, 0, 0.2031], ["H", "4i", 0.0839, 0, 0.632], ["S", "4i", 0.1783, 0, 0.5804], ["Br", "4i", 0.4098, 0, 0.1291]], "relaxed_in": "r²SCAN+rVV10", "starting_structure": "a calculated one, made by putting other elements into a structure from the Materials Project or the Crystallography Open Database and relaxing it with the learned potential PET-OMat"}, "ground_state": {"method": "r²SCAN+rVV10", "program": "dft", "energy_above_hull_meV_per_atom": 7, "magnetic_order": "none"}, "notes_on_the_results": {"notes": ["By Löwdin's projections, Br's p orbital along the axis of Vzz holds 1.73 electrons, and the two across it 1.85 each on average. These counts move charge from anions to cations, so they compare only between sites with like neighbours, and to about 0.03 electron. In our tests an imbalance of under 0.2 electron followed the gradient poorly."]}, "run_times": {"this_property": ["r²SCAN+rVV10 single point with electric field gradients (8 atoms, 240 k-points): 22 s on 4 vCPUs (Intel Xeon).", "r²SCAN+rVV10 single point (8 atoms, 240 k-points): 34 s on 4 vCPUs (Intel Xeon).", "Together these used 3.7 vCPU-minutes."]}}